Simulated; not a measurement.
{"formula": "Mg2P2O7", "space_group": "C2/m", "property": "Seebeck coefficient against doping and temperature", "of": {"carriers": "holes"}, "method": {"name": "Boltzmann equation at a constant relaxation time, on r²SCAN's bands with spin–orbit coupling", "program": "The DFT code and BoltzTraP2 26.3.1"}, "notes": ["BoltzTraP2 interpolated the bands from 230 k-points that symmetry leaves distinct, and misses further points near the edges by about 1 meV.", "Each mass is that of one parabolic band with as many holes and the same conductivity or Seebeck coefficient.", "The values without an axis are for grains of all orientations side by side. In so low a symmetry the axes are the conductivity's principal ones, which are found anew at each doping and temperature.", "While one sign of carrier conducts, the coefficient depends on how the relaxation time changes with energy, and not on its length. The second set of values has scattering in proportion to the density of states, which in doped crystals missed measurements by more, nearly always falling short, and sometimes had the wrong sign.", "Doping only moves the Fermi level in the static crystal's bands, which is crude at 10²¹ per cm³. Phonon drag and polarons are left out, and whether the crystal can be so doped or so heated isn't calculated.", "The remaining notes are on the crystal's structure and ground state.", "The gap in r²SCAN is typically 20 to 30% too narrow, by our tests."], "caution": "Some of these results are doubtful; see the notes after them.", "structure": {"cell": {"a": 6.462, "b": 8.288, "c": 4.507, "beta": 103.66}, "sites": [["Mg", "4g", 0, 0.3121, 0], ["P", "4i", 0.2198, 0, 0.4065], ["O", "2c", 0, 0, 0.5], ["O", "4i", 0.3811, 0, 0.7131], ["O", "8j", 0.2264, 0.1524, 0.2203]], "relaxed_in": "r²SCAN", "starting_structure": "a calculated one from the Materials Project"}, "values": {"net_doping_per_cm3": [1e+18, 1e+19, 1e+20, 1e+21], "seebeck_coefficient_microvolt_per_K": {"300 K": [641, 444, 251, 93], "600 K": [739, 541, 344, 162], "900 K": [804, 605, 408, 219]}, "seebeck_coefficient_with_scattering_by_density_of_states_microvolt_per_K": {"300 K": [576, 379, 191, 45], "600 K": [670, 472, 276, 93], "900 K": [730, 532, 334, 142]}, "seebeck_coefficient_by_axis_microvolt_per_K": {"best conducting": {"300 K": [645, 447, 255, 99], "600 K": [745, 547, 351, 168], "900 K": [805, 607, 409, 218]}, "second": {"300 K": [638, 440, 247, 81], "600 K": [720, 521, 324, 136], "900 K": [776, 578, 380, 189]}, "third": {"300 K": [636, 439, 248, 103], "600 K": [782, 585, 390, 225], "900 K": [877, 679, 482, 296]}}, "conductivity_over_relaxation_time_1e18_per_ohm_m_s": {"300 K": [0.011, 0.11, 1.1, 9.2], "600 K": [0.0082, 0.082, 0.81, 6.9], "900 K": [0.0057, 0.056, 0.56, 5.0]}, "conductivity_over_relaxation_time_by_axis_1e18_per_ohm_m_s": {"best conducting": {"300 K": [0.017, 0.17, 1.6, 15], "600 K": [0.013, 0.13, 1.3, 12], "900 K": [0.0093, 0.093, 0.92, 8.3]}, "second": {"300 K": [0.013, 0.13, 1.3, 11], "600 K": [0.0092, 0.092, 0.9, 7.2], "900 K": [0.0057, 0.057, 0.56, 4.7]}, "third": {"300 K": [0.0025, 0.025, 0.24, 2.0], "600 K": [0.0021, 0.021, 0.21, 2.0], "900 K": [0.0019, 0.019, 0.19, 1.9]}}, "fermi_level_below_the_valence_band_top_eV": {"300 K": [-0.13, -0.07, 0.0, 0.1], "600 K": [-0.32, -0.2, -0.08, 0.06], "900 K": [-0.55, -0.37, -0.19, 0.0]}, "conductivity_mass_in_electron_masses": {"300 K": [2.6, 2.6, 2.7, 3.1], "600 K": [3.4, 3.4, 3.5, 4.1], "900 K": [5.0, 5.0, 5.0, 5.7]}, "seebeck_mass_in_electron_masses": {"300 K": [3.1, 3.2, 3.2, 3.3], "600 K": [3.3, 3.3, 3.4, 3.4], "900 K": [3.7, 3.7, 3.7, 3.8]}, "highest_power_factor_over_relaxation_time_1e10_W_per_m_K2_s": {"300 K": 9.0, "600 K": 18, "900 K": 24}, "doping_at_that_power_factor_per_cm3": {"300 K": 4e+20, "600 K": 9e+20, "900 K": 1e+21}, "seebeck_coefficient_at_that_power_factor_microvolt_per_K": {"300 K": 141, "600 K": 167, "900 K": 219}, "gap_of_these_bands_eV": 6.34}, "ground_state": {"method": "r²SCAN", "program": "dft", "energy_above_hull_meV_per_atom": 0, "magnetic_order": "none"}, "notes_on_the_results": {"notes": ["The bands have a gap of 6.34 eV, against a gap of 6.34 eV without spin–orbit coupling.", "Within 0.3 eV of their top, the valence bands have maxima at the zone-boundary point k = (0, 0, 0.5) (one valley), at Γ (one valley, 0.24 eV lower) and at a point near k = (0, 0.53, 0.5) (2 valleys, 0.27 eV lower). Here k is in the reciprocal axes of the conventional cell. Valleys with a barrier of under 15 meV between them count as one.", "The highest power factor is sought among the dopings of 10¹⁷ to 10²¹ per cm³ that give the coefficient the carriers' own sign, and leave the Fermi level within 0.5 eV of the gap. At 900 K it is still rising at one of those limits."], "on_the_method": {"known_error": "In our only tests with gaps over 1 eV in r²SCAN, on three oxides and TiCoSb, whose gaps reach 2.2 eV, it fell short of all 14 measured coefficients, typically by a third."}}, "run_times": {"this_property": ["r²SCAN+SOC single point with band energies, 3 runs (11 atoms, 80 k-points): from 9 s (bands at 46 k-points) to 17 s (bands at 127 k-points) on 16 vCPUs (AMD EPYC), summing to 36 s.", "BoltzTraP2, band interpolation and Boltzmann transport (11 atoms, 6 bands, 230 irreducible k-points): 6 s on 4 vCPUs (Intel Xeon).", "BoltzTraP2, band interpolation and search for valleys (11 atoms, 6 bands, 230 irreducible k-points): 4 s on 4 vCPUs (Intel Xeon).", "Together these used 10 vCPU-minutes."]}}